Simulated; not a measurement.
{"formula": "Mg3Mn2O8", "space_group": "Cmce", "property": "refractive index and optical absorption", "method": {"name": "r²SCAN+U by independent particles, moved to HSE06's gap, without excitons, local fields, phonons or spin–orbit coupling", "program": "dft", "known_error": "We have no test on magnets, and in our tests on 54 other crystals with direct gaps over 1.2 eV, it missed the refractive index measured below the gap by 3% on average."}, "notes": ["In a magnet one shift for all transitions is crude, and those within an ion's own shell, which colour many such crystals, are missing.", "The onsets share the error of HSE06's gap. In our tests on 44 magnetic insulators of 3d metals, HSE06 missed the measured gap, mostly an edge of absorption, by 0.7 eV on average, and was usually too wide.", "The remaining notes are on the crystal's structure and ground state.", "In our tests on oxides, the gap in r²SCAN with a U missed measured ones by 0.5 eV on average, and was about as often too wide as too narrow.", "r²SCAN+U can choose the wrong magnetic order, or give one to a crystal that really has none."], "values": {"refractive_index_at_long_wavelengths": 2.09, "electronic_permittivity": 4.38, "refractive_index_at_589_nm": 2.2, "refractive_index_at_589_nm_by_polarisation": {"along a": 2.25, "along b": 2.17, "along c": 2.17}, "birefringence_at_long_wavelengths": 0.064, "birefringence_at_589_nm": 0.079, "abbe_number": null, "onset_of_direct_absorption_at_1_per_μm_eV": 2.92, "onset_above_band_gap_eV": 0.17, "onset_of_direct_absorption_at_10_per_μm_eV": 3.17, "direct_absorption_at_589_nm_per_μm": 0, "efficiency_of_an_ideal_solar_cell_0.5_μm_thick_by_direct_absorption_percent": 5.5}, "structure": {"cell": {"a": 6.03, "b": 11.301, "c": 8.221}, "sites": [["Mg", "4a", 0, 0, 0], ["Mg", "8e", 0.25, 0.1367, 0.25], ["Mn", "8f", 0, 0.12, 0.6202], ["O", "8f", 0, 0.0039, 0.2472], ["O", "8f", 0, 0.2467, 0.7281], ["O", "16g", 0.2278, 0.1187, 0.5029]], "relaxed_in": "r²SCAN+U (U = 1.7 eV on Mn)", "starting_structure": "a guess, made by putting other elements into another crystal's structure, and relaxing or resizing it with learned potentials"}, "ground_state": {"method": "r²SCAN+U", "program": "dft", "energy_above_hull_meV_per_atom": 205, "magnetic_order": "antiferromagnetic"}, "notes_on_the_results": {"notes": ["Every transition is moved up by 1.32 eV, which makes the least direct gap 2.75 eV, as in HSE06. That is also its band gap.", "The transition across r²SCAN+U's least direct gap is forbidden or nearly so: its Kane energy 2|p|²/m is under 0.01 eV. The first transition at that point whose mean Kane energy is 1 eV or more lies 2.67 eV higher.", "Some polarisation reaches 1 per μm at 2.89 eV, and at 3.23 eV all of them do, a spread of 0.34 eV. By axis, it is first reached at 2.89 eV along a, 2.91 eV along b and 3.23 eV along c.", "Up to 10 eV, the mean ε₂, smoothed by 0.1 eV, has peaks of 1.8 at 3.7 eV, 5.9 at 5.5 eV and 5.0 at 8.1 eV.", "The mean index rises by 0.1081 from 656 to 486 nm, for an Abbe number of 11.1, which doesn't count, since the crystal absorbs at or near those wavelengths.", "Sunlight (AM1.5G) offers 3.5 mA/cm² above the band gap of 2.75 eV, of which a film 500 nm thick on a mirror, with no reflection at its front, absorbs 2.5. With only the radiative loss of a perfect absorber with that gap, a film's efficiency would be 5.5%."]}, "run_times": {"this_property": ["HSE06 single point with band energies (52 atoms, 18 k-points, bands at 6 k-points, spin-polarised): 85 s on 32 vCPUs (Intel Xeon).", "r²SCAN+U single point with independent-particle optics (52 atoms, 72 k-points, 36-point k-mesh for the optics, 388 bands, k·p interpolation between the k-points, spin-polarised): 2.5 min on 16 vCPUs (Intel Xeon).", "r²SCAN+U single point with independent-particle optics (52 atoms, 72 k-points, 1 k-point for the optics, 103 empty bands, spin-polarised): 2.2 min on 16 vCPUs (AMD EPYC).", "Together these used 2.0 vCPU-hours."]}}